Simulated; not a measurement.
{"formula": "Li3AuO3", "space_group": "P4_2/mnm", "property": "orbital make-up of the electronic states", "method": {"name": "r²SCAN, with Löwdin's projections of the states", "program": "our DFT code", "known_error": "In our tests on 61 crystals, our DFT code and VASP agreed within 0.05 eV on a centre and 1 point on a share nine times in ten, but another choice of orbitals often changes a share by 10 to 60% of itself, and typically moves a centre by 0.1 eV, or by 0.3 for an early metal's d and 0.7 for a metal's p."}, "notes": ["Our DFT code projects the states on free atoms' orbitals, made orthogonal by Löwdin's method, and our own script averages over energy, so counts and shares are approximate.", "A shell's centre is the mean energy of the middle 80% of its filled states, over all its element's atoms, and its marks are the means around their 10% and 90% points. Its count includes its share of the bonds, so a formally empty shell has one too.", "What a shell has below the lowest energy that is counted, as in the 2s bands of N, O and F, is left out, so its count can be short.", "Energies are from the valence-band top, and states are counted down to −12 eV. A shell may have gaps between its marks, so its centre is a mean and needn't be a level. Weight in a distant band can pull a mark far out, and the centre too.", "The shares of the highest filled and the lowest empty state are means over any states that are degenerate with them. Those within 0.3 eV can differ, since a flatter band nearby can outweigh that state.", "The rest of the states lies in shells that aren't named, such as most elements' outer s, or in no orbital, as between the atoms. Most metals' empty p shells aren't projected on, so their neighbours' counts and shares take in part of that weight.", "These states are calculated without spin–orbit coupling, which would split Au 5d.", "The remaining notes are on the crystal's structure and ground state.", "In our tests on compounds of Rh, Ir, Pd, Pt or Au with oxygen or a halogen, the gap in r²SCAN was typically 30 to 50% narrower than HSE06's, which may itself be too wide."], "structure": {"cell": {"a": 9.11, "c": 3.56}, "sites": [["Li", "4f", 0.1674, 0.1674, 0], ["Li", "8i", 0.1411, 0.5917, 0], ["Au", "4f", 0.3819, 0.3819, 0], ["O", "4g", 0.3931, 0.6069, 0], ["O", "8i", 0.1636, 0.381, 0]], "relaxed_in": "r²SCAN", "starting_structure": "a measured one from the Crystallography Open Database"}, "values": {"filled_shells": {"Au 5d": {"electrons_per_atom": 8.8, "centre_eV": -3.79, "lower_mark_eV": -6.0, "upper_mark_eV": -0.7}, "O 2p": {"electrons_per_atom": 5.2, "centre_eV": -2.25, "lower_mark_eV": -5.4, "upper_mark_eV": -0.4}}, "shares_within_0.3_eV_of_the_valence_band_top_percent": {"O 2p": 73, "Au 5d": 25, "the rest": 3}, "shares_within_0.3_eV_of_the_conduction_band_bottom_percent": {"O 2p": 50, "Au 5d": 39, "the rest": 11}, "shares_of_the_highest_filled_state_percent": {"O 2p": 76, "Au 5d": 21, "the rest": 2}, "shares_of_the_lowest_empty_state_percent": {"O 2p": 47, "Au 5d": 42, "the rest": 11}}, "ground_state": {"method": "r²SCAN", "program": "our DFT code", "energy_above_hull_meV_per_atom": 0, "magnetic_order": "none"}, "run_times": {"this_property": ["Our DFT code, r²SCAN single point with density of states (28 atoms, 63 k-points, 576-point k-mesh for the density of states): 23 s on 16 vCPUs (AMD EPYC)."]}}